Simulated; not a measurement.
{"material": "amorphous Al₂O₃", "defect": "As in place of O", "method": "These results are calculated by density functional theory, in the hybrid HSE06 unless a key names another functional. The film is modelled by 6 periodic cells, with no surface, which were chosen from 8 for a low energy and a wide gap. First the learned potential PET-MAD-S 1.6 quenched them from the melt at about 60 K/ps, with springs to keep hot anions from pairing. r²SCAN then aged each by keeping whichever of over 100 local disturbances lowered it, and r²SCAN+rVV10 relaxed it to zero stress. Plain r²SCAN then relaxed its atoms once more. Each site is a random O atom of a cell. The film only relaxes about the defect, and isn't melted or annealed with it, so an impurity that was there during growth may be bonded otherwise. Our plane-wave PAW DFT code relaxed each charge at fixed volume and spin, first in r²SCAN (500 eV) from distorted starts and from the neighbouring charges' structures, and then in HSE06 (450 eV) from the best of those, at the k-point (¼, ¼, ¼), with Γ too for the band edges. Spin–orbit coupling and zero-point motion are left out. Charged cells have Kumagai and Oba's correction, and vertical levels that of Gake et al., both in our own code, with the film's dielectric constants from perturbation theory in r²SCAN, at Γ in one to three of its cells.", "known_error": "In our tests, mostly on vacancies, H and main-group guests in oxides and nitrides, a site's thermodynamic level in HSE06 moved by 0.05 eV in VASP at the same structures (root mean square), by 0.2 in a cell four times as large, and by 0.2 with 60% more starts, which moved a mean of six sites by 0.1. Most hardly moved, and a few by 1 eV or more. Those starts moved HSE06's vertical levels by 0.4 eV, and formation energies in both HSE06 and r²SCAN by 0.2, apart from two sites in Si₃N₄. Where we compared them, HSE06's gaps of such cells lay from about 1.5 eV under measured ones (SiO₂ and AlN) to about 1 over (Nb₂O₅), so whether a level near an edge is in a real film's gap isn't settled.", "check_against_measurements": "In HSE06, eleven vertical levels in amorphous oxides were 0.9 eV from measured absorption, photoemission and detrapping energies (root mean square), which misses our bar of 0.6, though an absorption also has the attraction that these leave out. The error in a change was 1.2 eV, against 2.1 for predicting none. HSE06's thermodynamic levels in two silicate glasses failed against redox potentials in melts: under 80% of pairs were in order, and changes were worse than predicting none. A melt compensates each charge and these cells don't, and the errors follow the defect's charge, by about 1 eV for each unit.", "definitions": "A level is the Fermi level at which two relaxed charges are equal in energy, whatever barrier lies between them. A vertical level keeps the atoms of its first charge, and has no attraction between electron and hole. Each method's edges are its own highest filled and lowest empty levels of the same cell with nothing added. They can be tail states, and they and the film's own traps can lie on the miscoordinated atoms that a fast quench leaves. U is the level at which a charge gains an electron less that at which it loses one. It is given only at sites where every carrier is on or beside the defect, so its mean needn't be the difference of the mean levels. A carrier counts as spread if under about half of it lies in a sphere of 15 atoms' volume. So small a cell can't hold a shallow, hydrogen-like state. A state with no unpaired electron is spin-restricted. Each method has its own state of each charge, which is the lowest that it found, except that one with a spread carrier has to be 0.7 eV lower to count, and one with a carrier trapped elsewhere 0.5 eV. Charges that weren't tried can be lower, as the film itself can trap further carriers. A bond is any contact within 0.45 Å of the covalent radii's sum that no third atom bridges at over 80°. Formation energies have the Fermi level at the method's own valence edge, and exchange atoms with black As and O₂ molecules. They leave out what the glass itself gained, where undoing the defect shows a gain.", "charges_tried": ["+1", "0", "−1"], "sites": 6, "levels": [{"charges": "+1/0", "above_valence_edge_in_hse06_ev": {"mean": 3.08, "standard_deviation": 0.56, "sites": 6}, "below_conduction_edge_in_hse06_ev": {"mean": 2.38, "standard_deviation": 0.57, "sites": 6}, "above_valence_edge_by_site_in_hse06_ev": [3.51, 2.63, 3.39, 2.36, 3.77, 2.83], "above_valence_edge_in_r2scan_ev": {"mean": 2.11, "standard_deviation": 0.56, "sites": 6}}, {"charges": "0/−1", "above_valence_edge_in_hse06_ev": {"mean": 3.27, "standard_deviation": 0.44, "sites": 6}, "below_conduction_edge_in_hse06_ev": {"mean": 2.2, "standard_deviation": 0.4, "sites": 6}, "above_valence_edge_by_site_in_hse06_ev": [3.0, 3.58, 3.63, 3.77, 2.84, 2.79], "above_valence_edge_in_r2scan_ev": {"mean": 2.45, "standard_deviation": 0.45, "sites": 6}}, {"charges": "+1/−1", "above_valence_edge_in_hse06_ev": {"mean": 3.17, "standard_deviation": 0.24, "sites": 6}, "below_conduction_edge_in_hse06_ev": {"mean": 2.29, "standard_deviation": 0.22, "sites": 6}, "above_valence_edge_by_site_in_hse06_ev": [3.26, 3.11, 3.51, 3.06, 3.31, 2.81], "above_valence_edge_in_r2scan_ev": {"mean": 2.28, "standard_deviation": 0.25, "sites": 6}}], "vertical_levels": [{"from_charge": "+1", "to_charge": "0", "above_valence_edge_in_hse06_ev": {"mean": 5.41, "standard_deviation": 0.23, "sites": 6}, "below_conduction_edge_in_hse06_ev": {"mean": 0.06, "standard_deviation": 0.25, "sites": 6}, "above_valence_edge_by_site_in_hse06_ev": [5.44, 5.45, 5.71, 5.01, 5.52, 5.31], "notes_on_hse06": ["At 3 of the 6 sites it lies within the conduction band."]}, {"from_charge": "0", "to_charge": "+1", "above_valence_edge_in_hse06_ev": {"mean": 1.14, "standard_deviation": 0.33, "sites": 6}, "below_conduction_edge_in_hse06_ev": {"mean": 4.33, "standard_deviation": 0.25, "sites": 6}, "above_valence_edge_by_site_in_hse06_ev": [1.67, 0.87, 1.42, 1.03, 0.98, 0.84]}, {"from_charge": "0", "to_charge": "−1", "above_valence_edge_in_hse06_ev": {"mean": 4.81, "standard_deviation": 0.3, "sites": 6}, "below_conduction_edge_in_hse06_ev": {"mean": 0.65, "standard_deviation": 0.21, "sites": 6}, "above_valence_edge_by_site_in_hse06_ev": [5.08, 4.66, 5.21, 4.87, 4.46, 4.58]}, {"from_charge": "−1", "to_charge": "0", "above_valence_edge_in_hse06_ev": {"mean": 1.69, "standard_deviation": 0.57, "sites": 6}, "below_conduction_edge_in_hse06_ev": {"mean": 3.78, "standard_deviation": 0.53, "sites": 6}, "above_valence_edge_by_site_in_hse06_ev": [1.31, 2.5, 1.94, 2.1, 1.09, 1.19]}], "u_by_charge_in_hse06_ev": {"0": {"mean": 0.18, "standard_deviation": 0.88, "sites": 6}}, "states_in_hse06": [{"charge": "+1", "sites_by_where_its_carriers_lie": {"on or beside the defect": 6}, "sites_where_it_is_the_lowest_of_the_charges_tried_somewhere_in_the_gap": 6, "sites_by_unpaired_electrons": {"0": 6}, "sites_with_a_new_bond_between_anions": {"As–O": 6}, "bonds_of_the_added_As": {"Al": {"mean_number": 2.3, "mean_length_angstrom": 2.48}, "O": {"mean_number": 1.0, "mean_length_angstrom": 1.97}}, "formation_energy_in_r2scan_ev": {"mean": 5.06, "standard_deviation": 0.27, "sites": 6}}, {"charge": "0", "sites_by_where_its_carriers_lie": {"on or beside the defect": 6}, "sites_where_it_is_the_lowest_of_the_charges_tried_somewhere_in_the_gap": 3, "sites_by_unpaired_electrons": {"1": 6}, "sites_by_element_with_most_spin": {"As": 6}, "spin_on_the_added_As_where_the_state_has_unpaired_electrons": {"mean": 0.66, "standard_deviation": 0.07, "sites": 6}, "bonds_of_the_added_As": {"Al": {"mean_number": 3.3, "mean_length_angstrom": 2.49}}, "formation_energy_in_r2scan_ev": {"mean": 7.17, "standard_deviation": 0.64, "sites": 6}}, {"charge": "−1", "sites_where_it_is_the_lowest_of_the_charges_tried_somewhere_in_the_gap": 6, "sites_by_unpaired_electrons": {"0": 6}, "bonds_of_the_added_As": {"Al": {"mean_number": 4.0, "mean_length_angstrom": 2.46}}, "formation_energy_in_r2scan_ev": {"mean": 9.62, "standard_deviation": 0.72, "sites": 6}}], "film": {"cells": 6, "atoms_in_a_cell": {"Al": 44, "O": 66}, "atoms_of_all_its_cells_by_number_of_bonds_in_r2scan": {"Al": {"4": 123, "5": 122, "6": 19}, "O": {"2": 13, "3": 342, "4": 41}}, "density_in_r2scan_rvv10_g_per_cm3": 3.18, "static_dielectric_constant_in_r2scan": 7.95, "electronic_dielectric_constant_in_r2scan": 2.79, "gap_in_hse06_ev": 5.46, "gap_in_r2scan_ev": 4.36, "cells_found_to_trap_one_hole_stably_with_nothing_added_in_hse06": "6 of 6", "level_of_that_hole_above_valence_edge_in_hse06_ev": {"mean": 0.62, "standard_deviation": 0.25, "sites": 6}, "cells_found_to_trap_one_electron_stably_with_nothing_added_in_hse06": "0 of 6"}, "run_times": ["a batch of r²SCAN relaxations in our DFT code, 104 runs (110 atoms): 11 to 418 s each on 16 vCPUs (AMD EPYC, Intel Xeon).", "a batch of r²SCAN single points in our DFT code, 6 runs (110 atoms): 9 to 12 s each on 16 vCPUs (AMD EPYC).", "a batch of HSE06 relaxations in our DFT code, 31 runs (2 to 110 atoms): 22 to 386 s each on 16 vCPUs (AMD EPYC).", "a batch of HSE06 single points in our DFT code, 12 runs (110 atoms): 19 to 443 s each on 16 vCPUs (AMD EPYC)."]}